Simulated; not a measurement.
{"formula": "LiBO2", "space_group": "P2_1/c", "property": "relaxed structure and ground state", "method": {"name": "LAK", "program": "VASP 6.6.1", "in_general": "The crystal is relaxed with density functional theory in VASP, a plane-wave PAW code, using LAK, a meta-GGA functional, with spin. DFT starts from a learned potential's guess (PET-MAD or PET-OMat) where that lies near the starting structure, and from the starting structure too where the guess goes far. A few collinear magnetic orders are tried wherever a moment survives, and the relaxation keeps the starting symmetry unless such an order lowers it. All this is at 0 K, for perfectly ordered crystals, without zero-point energy, spin–orbit coupling, a Hubbard U or long-range dispersion forces. VASP gives the energies, forces and stresses, and our own optimiser moves the atoms and the cell, with the stress corrected for the finite cutoff."}, "values": {"volume_Å3_per_atom": 9.27, "density_g_per_cm3": 2.23, "formation_energy_eV_per_atom": -2.544, "band_gap_eV": 6.13, "least_direct_gap_eV": 6.13, "magnetic_order": "none"}, "structure": {"cell": {"a": 5.798, "b": 4.361, "c": 6.438, "beta": 114.33}, "sites": [["Li", "4e", 0.0637, 0.2126, 0.1535], ["B", "4e", 0.3748, 0.6758, 0.2265], ["O", "4e", 0.1432, 0.7237, 0.6799], ["O", "4e", 0.414, 0.1445, 0.7413]], "relaxed_in": "LAK", "starting_structure": "a measured one from the Crystallography Open Database", "before_relaxation": {"space_group": "P2_1/c", "cell": {"a": 5.838, "b": 4.348, "c": 6.449, "beta": 115.12}, "sites": [["Li", "4e", 0.0678, 0.2131, 0.1563], ["B", "4e", 0.3767, 0.6735, 0.228], ["O", "4e", 0.1452, 0.7259, 0.6831], ["O", "4e", 0.4154, 0.145, 0.7408]]}}, "measured": ["Measured at an unlisted temperature: a = 5.838 Å, b = 4.348 Å, c = 6.449 Å and β = 115.12° (Zachariasen, Acta Crystallographica 17, 749, 1964; COD 2310701). The relaxed volume is 0.1% larger. In the measured cell, the relaxed fractional coordinates put every atom within 0.03 Å of its measured place."], "notes_on_the_results": {"notes": ["Relaxed LiBO₂: space group P2_1/c, 16 atoms in the primitive cell, 9.27 Å³ per atom, 2.23 g/cm³", "Neighbours: Li has 5 O (4 at 1.93 to 1.98 and 1 at 2.49 Å). B has 3 O (1 at 1.32, 1 at 1.40 and 1 at 1.41 Å). O1 has 1 B at 1.32 Å and 4 Li (3 at 1.93 to 1.98 and 1 at 2.49 Å). O2 has 2 B at 1.40 and 1.41 Å (132° apart) and 1 Li at 1.97 Å. The shortest Li–Li distance is 2.59 Å and Li–B 2.62 Å.", "Formation energy: −2.544 eV per atom, from bcc Li (space group Im-3m), α-rhombohedral B (space group R-3m) and O₂ molecules.", "Magnetism: no moments survive from a start with parallel spins.", "Band gap (LAK): 6.13 eV, direct, at Γ."]}, "run_times": {"this_calculation": ["VASP, LAK single point, 2 runs (16 atoms): 2.5 min (36 k-points, spin-polarised, light settings) and 3.9 min (144 k-points) on 4 vCPUs (AMD EPYC).", "The learned potential PET-OMat, finite-difference Hessian to precondition DFT's relaxation (16 atoms): 9 s on 4 vCPUs (Intel Xeon).", "VASP, LAK relaxation (16 atoms, 36 k-points, 5 steps): 3.0 min on 16 vCPUs (AMD EPYC).", "VASP, LAK single point with band energies (16 atoms, 72 k-points, bands at 133 k-points): 4.0 min on 16 vCPUs (Intel Xeon).", "Together these used 2.3 vCPU-hours."]}}